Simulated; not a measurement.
{"formula": "YMoB3", "space_group": "P2_1/m", "property": "electric field gradients and quadrupole couplings", "method": {"name": "r²SCAN", "program": "dft", "known_error": "In our tests on 74 crystals, 83 quadrupole couplings of various elements lay typically 10% from the measured ones, and within 25% four times in five, though small ones can be far off."}, "notes": ["The gradients are for atoms at rest. Vzz is the tensor's principal value of largest size. A coupling is the size of eQVzz/h, for the isotope's tabulated quadrupole moment Q (Stone, IAEA, INDC(NDS)-0833, 2021). A site's number counts its element's sites in the structure's order."], "caution": "Some of these results are doubtful; see the notes after them.", "values": {"sites": {"Y": {"Vzz_1e21_V_per_m2": 3.93, "asymmetry": 0.83}, "Mo": {"Vzz_1e21_V_per_m2": -3.56, "asymmetry": 0.29, "isotope": "95Mo", "quadrupole_coupling_size_MHz": 1.89, "highest_NQR_line_MHz": 0.559}, "B1": {"Vzz_1e21_V_per_m2": 0.99, "asymmetry": 0.48, "Vzz_axis": "at 67° to its shortest bond (to B)", "isotope": "11B", "quadrupole_coupling_size_MHz": 0.973, "highest_NQR_line_MHz": 0.505}, "B2": {"Vzz_1e21_V_per_m2": -0.3, "asymmetry": 0.25, "Vzz_axis": "at 27° to its shortest bond (to B)", "isotope": "11B", "quadrupole_coupling_size_MHz": 0.29, "highest_NQR_line_MHz": 0.146}, "B3": {"Vzz_1e21_V_per_m2": -0.26, "asymmetry": 0.08, "Vzz_axis": "at 28° to its shortest bond (to B)", "isotope": "11B", "quadrupole_coupling_size_MHz": 0.256, "highest_NQR_line_MHz": 0.128}}}, "structure": {"cell": {"a": 5.433, "b": 3.162, "c": 6.852, "beta": 102.14}, "sites": [["Y", "2e", 0.1744, 0.25, 0.2096], ["Mo", "2e", 0.3123, 0.25, 0.7196], ["B", "2e", 0.581, 0.25, 0.0252], ["B", "2e", 0.5876, 0.25, 0.5039], ["B", "2e", 0.9163, 0.25, 0.5064]], "relaxed_in": "r²SCAN", "starting_structure": "a calculated one, made by putting other elements into a structure from the Materials Project or the Crystallography Open Database and relaxing it with the learned potential PET-OMat"}, "ground_state": {"method": "r²SCAN", "program": "dft", "energy_above_hull_meV_per_atom": 0, "magnetic_order": "none"}, "notes_on_the_results": {"notes": ["By Löwdin's projections, B1's p orbital along the axis of Vzz holds 0.82 electrons, and the two across it 0.88 each on average; B2's p orbital along the axis of Vzz holds 0.87 electrons, and the two across it 0.84 each on average; B3's p orbital along the axis of Vzz holds 0.88 electrons, and the two across it 0.85 each on average. These counts move charge from anions to cations, so they compare only between sites with like neighbours, and to about 0.03 electron. In our tests an imbalance of under 0.2 electron followed the gradient poorly.", "At Y and Mo, a coarser mesh of k-points may change the gradient by up to a quarter, or by 0.04 × 10²¹ V/m² where it is small.", "Where the asymmetry is near 1, Vzz's sign and axis say little."]}, "run_times": {"this_property": ["r²SCAN single point with electric field gradients, 2 runs (10 atoms): 12 s (1,560 k-points) and 19 s (3,240 k-points) on 16 vCPUs (AMD EPYC).", "r²SCAN single point (10 atoms, 792 k-points): 7 s on 16 vCPUs (AMD EPYC).", "Together these used 10 vCPU-minutes."]}}